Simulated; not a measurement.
{"step": "Ta(CH3)3Cl2* + AlH3* → Ta(CH3)3Cl* + AlH3Cl*", "face": "Al₃Ta(110)", "about": "Part of a network of reactions for the thermal atomic layer deposition of Al3Ta on itself. The slab was cut from the crystal at rev-vdW-DF2's lattice (a = 3.846, c = 8.550 Å), and is 8.1 Å thick, with its lowest 57% of atoms held and Al outermost. In rev-vdW-DF2 it had the lowest surface energy of 23 endings of 9 low-index faces that aren't polar, each in its smallest cell, at chemical potentials midway between those of the film's equilibria with its two neighbouring solids. In rev-vdW-DF2's tests of this slab with Cl, CO and an adatom, a finer k-mesh than the energies' moved an energy of adsorption by up to 0.01 eV (0.7%), a wider cell (where the site was the same) by 0.01 eV (0.6%), and more held layers by 0.04 eV (2.3%), where the percentages are of those energies' mean size.", "method": "Plane-wave PAW DFT in our DFT code. rev-vdW-DF2 made the structures and vibrations, from starts that learned potentials proposed, and r²SCAN+rVV10, optB88-vdW and RPBE are single points on those structures. optB88-vdW is close kin to rev-vdW-DF2, so their agreement shows little, and RPBE has no dispersion, so it binds large fragments too weakly. A star marks what is adsorbed. Each fragment is alone in its cell on a clean face, where a film that grows is crowded and rough. Energies are electronic, with no zero-point energy unless they say so. The slab is Al66Ta18, with its lowest 48 atoms held, in a cell of 1.40 nm² by 27.5 Å, with a dipole correction. Its k-mesh is 2×2 shifted for structures and 3×3 for energies, which are extrapolated from a Gaussian smearing of 0.2 eV. Each energy had a search for lower electronic states. rev-vdW-DF2's also tested for a magnet, and the other methods have spin only where it found one. Wavenumbers are with the slab held still, so by the reduced mass the stretch of a bond to one of its atoms is too low, by up to about half where that atom is much the lighter. Reactants and products are each at their lowest found, and apart, from runs that aren't among those timed here. For a metal complex that any cycle doses, a whole silane, H2, O2, O3 and N2O, that is only among the forms in which it lands from the gas. Atoms count as bonded within 1.22 times the sum of their covalent radii plus 0.1 Å, and hollows of different stacking aren't told apart.", "search": "The learned potential PET-MAD began 36 scans and 80 guesses with the bonds half made, and refined the lowest, which it also tried at 24 other places. Another learned potential climbed from 32 copies of the lowest tops. DFT tried 2 of the lowest paths, and a lower one may exist. Moves between sites and conformers are taken to be faster than the step. One calculator jumped between all these structures, which is the likely cause of any warning on its trajectory's energy.", "known_errors": ["Against 15 barriers of small molecules on Ru, Rh, Ir and NiAl, derived from measurements (three are those of functionals that match molecular beams, one of them RPBE), the mean absolute error was 0.41 eV (46% of the mean size) in rev-vdW-DF2, 0.50 (55%) in r²SCAN+rVV10, 0.35 (39%) in optB88-vdW and 0.16 (18%) in RPBE. On average rev-vdW-DF2 put the 7 from the gas 0.56 eV (77%) too low, the 5 splittings on the surface 0.29 eV (31%) too low and the 3 recombinations 0.28 eV (22%) too high. In rev-vdW-DF2, 29 differences between them of over 0.2 eV (0.87 on average) were 58% off, and 86% had the right sign. So rev-vdW-DF2 missed our pass mark (0.2 eV and 25%, with differences under 50% off and 85% right in sign). RPBE met it. Trends between faces are barely tested. No measured case had a halogen, a precursor or a large ligand, or was on Mo or a silicide.", "In all 26 whole reactions that were checked against tabulated enthalpies (of metal halides, carbonyls and RuO₄), all four methods put the way from the gaseous precursor to the film too far uphill, by a mean 1.6 to 1.9 eV a molecule (47% to 57% of the mean size). Their spread doesn't show this error, and how it's shared among the steps is unknown.", "A random 162 steps were searched again on PET-MAD alone, about three times as hard and from another seed. In rev-vdW-DF2 its top was over 0.1 eV lower (about 14% of a typical barrier) in 24, and that much higher in 11. Only 10 of the lower ones were converged saddles that lead to the products, and those were at most 0.5 eV lower.", "As a test of the program alone, VASP made r²SCAN+rVV10 single points on the same structures for 1099 steps of smaller fragments without spin. Its barriers differed from our DFT code's by a mean 0.004 eV (0.6% of their mean size), and by at most 0.03."], "outcome": "The top is a saddle that was converged on DFT's forces, with a negative curvature along its mode. DFT relaxations from its two sides gave the structures before and after it. Those could stop at 0.05 eV/Å, so either may be a shelf and no true minimum.", "reaction_energy_eV": {"rev-vdW-DF2": -1.77, "r²SCAN+rVV10": -1.82, "optB88-vdW": -1.57, "RPBE": -0.94, "range": "0.88 eV, 58% of their mean size (0.25 eV without RPBE)", "signs": "agree"}, "in_rev-vdW-DF2": {"apart": {"Ta(CH3)3Cl2*": "Cl to 1 Al", "AlH3*": "Al to 2 Al and 1 Ta; H to 1 Al (×2)", "AlH3Cl*": "Al to 4 Al and 1 Ta; Cl to 1 Al; H to 1 Al (×3)", "Ta(CH3)3Cl*": "Ta to 4 Al and 1 Ta; C to 1 Al (×3); Cl to 1 Al"}, "along_the_path": {"before": {"eV_against_the_top_on_the_structures_mesh": -0.09, "parting_Ta1–Cl15_Å": 2.5, "forming_Cl15–Al16_Å": 3.54, "bonded": "Cl to 1 Al; Al to 2 Al and 1 Ta; H to 1 Al; H to 1 Ta"}, "top": {"eV_against_the_top_on_the_structures_mesh": 0.0, "parting_Ta1–Cl15_Å": 2.72, "forming_Cl15–Al16_Å": 2.79, "bonded": "Ta to 1 Al; Cl to 1 Al; Al to 3 Al and 1 Ta; H to 1 Al; H to 1 Ta"}, "after": {"eV_against_the_top_on_the_structures_mesh": -0.23, "parting_Ta1–Cl15_Å": 3.81, "forming_Cl15–Al16_Å": 2.32, "bonded": "Ta to 1 Al; Cl to 1 Al; Al to 2 Al and 1 Ta; H to 1 Al; H to 1 Ta"}}, "at_the_top": {"bonds_to_the_slab_Å": {"Ta1–Al(s)": [3.08], "Cl15–Al(s)": [2.38], "Al16–Al(s)": [2.59, 3.05, 3.16], "Al16–Ta(s)": [2.71], "H17–Al(s)": [1.77], "H18–Ta(s)": [1.87]}, "own_bonds_Å": {"Ta1–C2": 2.16, "Ta1–C6": 2.16, "Ta1–C10": 2.15, "Ta1–Cl14": 2.28, "Ta1–Cl15": 2.72, "Cl15–Al16": 2.79, "Al16–H17": 1.74, "Al16–H18": 1.87, "Al16–H19": 1.59}, "bader_charge_e": -1.29, "bader_charges_e": {"Ta1": 2.0, "C2": -0.47, "C6": -0.48, "C10": -0.45, "Cl14": -0.55, "Cl15": -0.81, "Al16": 1.77}, "work_function_eV": {"clean": 4.01, "with_it": 4.08}, "d_band_centre_of_the_bonded_atoms_when_clean_eV": 0.47, "largest_move_of_a_slab_atom_Å": 0.21, "wavenumbers_cm-1": "50i 27 31 46 54 73 85 94 109 137 144 159 171 184 193 204 222 227 243 252 364 410 421 442 466 478 502 521 533 548 591 599 617 682 736 1118 1139 1154 1241 1286 1347 1350 1358 1363 1372 1374 1473 1863 2821 2836 2911 2945 2947 2983 2987 2987 2999"}}, "notes": ["Ta(CH3)3Cl2* is taken as it lands from the gas, with no full bond from its Ta to the slab. A form with one may be much lower, and may be the one in which it lands on another face."], "run_times": ["a search for a fragment's poses with the learned potential PET-MAD (99 atoms): 643 s on 16 vCPUs (AMD EPYC).", "a search for a step's saddles with the learned potential PET-MAD (103 atoms): 3,440 s on 16 vCPUs (AMD EPYC).", "rev-vdW-DF2 search for a saddle and its ends in our DFT code, with the learned potential PET-MAD choosing the steps (103 atoms): 14,677 s on 16 vCPUs (Intel Xeon).", "rev-vdW-DF2 relaxation of a slab in our DFT code (84 atoms): 35 s on 16 vCPUs (AMD EPYC).", "rev-vdW-DF2 single point on a slab in our DFT code, with a search for lower electronic states, 2 runs (84 atoms): 17 to 232 s each on 16 vCPUs (AMD EPYC).", "r²SCAN+rVV10 single point on a slab in our DFT code, with a search for lower electronic states, 2 runs (84 to 103 atoms): 101 to 845 s each on 16 vCPUs (AMD EPYC, Intel Xeon).", "optB88-vdW single point on a slab in our DFT code, with a search for lower electronic states, 2 runs (84 to 103 atoms): 38 to 115 s each on 16 vCPUs (AMD EPYC, Intel Xeon).", "RPBE single point on a slab in our DFT code, with a search for lower electronic states, 2 runs (84 to 103 atoms): 43 to 68 s each on 16 vCPUs (AMD EPYC).", "searches for saddles and their ends with a learned potential, and not DFT (103 atoms): 28 s on one shared H100.", "rev-vdW-DF2 single point on a slab in our DFT code, with a search for lower electronic states (103 atoms): 415 s on 32 vCPUs (Intel Xeon).", "rev-vdW-DF2 force constants of an adsorbate by finite differences in our DFT code, 4 runs (103 atoms): 560 to 1,146 s each on 16 vCPUs (AMD EPYC, Intel Xeon)."]}